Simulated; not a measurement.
{"conductor": "Ru (hcp)", "grain_boundary": "asymmetric 86° boundary (8 -9 1 5)/(4 -3 -1 -15)", "guest": "O", "series": ["One O atom in each repeat of the asymmetric 86° boundary (8 -9 1 5)/(4 -3 -1 -15) of Ru (hcp)"], "method_of_the_energies": "Plane-wave PAW DFT in our DFT code, at 0 K, without vibrations or spin–orbit coupling. The periodic cell has 234 atoms, and two boundaries about 16 Å apart, which an inversion makes alike. r²SCAN relaxed its atoms (to 0.015 eV/Å, on a coarser mesh, and without the program's test for saddles) and its third vector. The energies are single points on a mesh of 20 k-points in the whole zone, in a single layer along the normal, with a Gaussian smearing of 0.15 eV extrapolated to none, and with the search for lower electronic states on. Those in PBEsol and RPBE are on r²SCAN's structures, scaled evenly to each method's own bulk volume. The plane waves fade out smoothly around 540 eV in r²SCAN, 510 eV in PBEsol and 510 eV in RPBE. The segregation energy is the cost of moving the guest to the boundary from the perfect crystal, so a negative one favours the boundary. In the perfect crystal the guest has the lowest of 3 forms that r²SCAN relaxed, in holes that a learned potential proposed or in an atom's place. That cell is fixed, and has 144 sites and 66 k-points. Any of the host's atoms that are gained or lost count at the bulk's energy. The clean boundary has the same cutoffs and k-points.", "method_of_the_resistance": "Landauer transmission at zero bias between two semi-infinite perfect crystals, from plane-wave PAW DFT in our DFT code, in r²SCAN, PBEsol and LAK (the meta-GGA of Lebeda, Aschebrock and Kümmel), all on one structure. The junction's potential comes from a slab of 350 atoms, with about 15 Å or more of each crystal, k-points that span 38 Å or more, a Gaussian smearing of 0.1 eV and no search for lower electronic states. Each crystal's potential comes from a bulk run of its own. The plane waves fade out smoothly around 540 eV in r²SCAN, 510 eV in PBEsol and 570 eV in LAK. The conductance per area, G, is averaged over the electrons' energies at 300 K, with the atoms at rest, and is summed over 52 inequivalent k-points in r²SCAN, on a fixed mesh of 10×10. With G₁ and G₂ the perfect crystals' ballistic conductances, the specific resistance is 1/G − (1/G₁ + 1/G₂)/2, a formula that takes the arriving electrons' directions to be randomised. 1 fΩ m² is 10⁻¹⁵ Ω m². The junction is one boundary of the periodic cell, cut midway to the next on each side, and not relaxed again. The program's second, refined self-consistent run was left out.", "structure_found_by": "The clean boundary is the lowest that r²SCAN relaxed after a search on learned potentials. The learned potential PET-MAD relaxed one O atom in each of 161 of the boundary's holes, which gave 143 unlike sites that lie within 4 Å of its plane and beside a disturbed atom. This series takes that potential's three lowest, and others spread evenly over its ranks. This one was number 136 from the lowest, and r²SCAN relaxed it, with no annealing. The guests repeat with the cell.", "tests": "For three lone O and C atoms at such boundaries in Ru and Cu, finer meshes at the boundary changed the segregation energy by at most 0.025 eV (2.5%). A finer sum over k-points, with 15 Å of each crystal in place of 11, changed the added resistance by at most 3% of itself. Thicker grains weren't tested with a guest. Without one, grains about 1.7 times as thick changed the resistance by 7% in MoSi2, by 4% in Cu and by under 2% in seven other conductors. On 15 ordered grain boundaries in 11 conductors, 25 Å of each crystal in the slab changed the resistance by at most 0.5%. As a second code, SIESTA with TBtrans repeated 21 of our smaller general boundaries and faults in PBEsol, on the same structures and by the same formula. Of those, 9 had guests, and all were drawn at random. Our DFT code's whole resistance differed from SIESTA's by a median 0.9%, and by at most 19%.", "lab_check": "We found no usable measurement of what a known amount of an impurity adds to a boundary's resistance. On elemental metals' clean boundaries this method missed its lab check, as in earlier studies, since real polycrystals resisted up to several times as much. These energies haven't been compared with measurements.", "geometry": {"chosen": "At random, from the boundaries with unlike planes on the two sides that fit a small periodic cell, are turned by over 15° and lie over 10° from a symmetric one. It stands for a general boundary, but isn't a draw from a real film's.", "lower grain": {"plane": "(8 -9 1 5)", "along_x": "[0 -1 1 -2]"}, "upper grain": {"plane": "(4 -3 -1 -15)", "along_x": "[-2 -5 7 0]"}, "disorientation_deg": 86, "that_smallest_equivalent_rotation's_axis_from_the_boundary's_normal_deg": 52, "largest_strain_of_either_grain_in_the_plane_percent": 0.14, "r²SCAN_lattice_constants_A": [2.704, 2.704, 4.262]}, "guests_per_nm2": 0.97, "segregation_energy_eV": {"r²SCAN": -0.15, "PBEsol": -0.1, "RPBE": -0.13}, "resistance": {"r²SCAN": {"specific_resistance_fOhm_m2": 0.843, "conductance_per_fOhm_m2": 0.6882, "perfect_crystal's_ballistic_conductance_per_fOhm_m2": {"lower grain": 1.53, "upper grain": 1.76}, "percent_of_channels_reflected": {"lower grain": 55.2, "upper grain": 60.9}, "percent_that_must_reflect_for_want_of_a_channel_at_the_same_wavevector_of_this_cell": {"lower grain": 0.0, "upper grain": 13.0}, "change_in_the_resistance_on_every_other_k_point_percent": 0.1}, "PBEsol": {"specific_resistance_fOhm_m2": 0.846, "conductance_per_fOhm_m2": 0.6857, "perfect_crystal's_ballistic_conductance_per_fOhm_m2": {"lower grain": 1.53, "upper grain": 1.75}, "percent_of_channels_reflected": {"lower grain": 55.1, "upper grain": 60.9}, "percent_that_must_reflect_for_want_of_a_channel_at_the_same_wavevector_of_this_cell": {"lower grain": 0.0, "upper grain": 13.0}, "change_in_the_resistance_on_every_other_k_point_percent": 0.0}, "LAK": {"specific_resistance_fOhm_m2": 0.852, "conductance_per_fOhm_m2": 0.6848, "perfect_crystal's_ballistic_conductance_per_fOhm_m2": {"lower grain": 1.54, "upper grain": 1.77}, "percent_of_channels_reflected": {"lower grain": 55.4, "upper grain": 61.3}, "percent_that_must_reflect_for_want_of_a_channel_at_the_same_wavevector_of_this_cell": {"lower grain": 0.0, "upper grain": 13.0}, "change_in_the_resistance_on_every_other_k_point_percent": 0.1}}, "its_range_across_methods_as_percent_of_their_mean": 1.0, "resistivity_that_one_such_boundary_across_a_line_every_10_nm_would_add_uOhm_cm": {"r²SCAN": 8.43, "PBEsol": 8.46, "LAK": 8.52}, "the_clean_boundary": {"r²SCAN_energy_J_m2": 2.27, "specific_resistance_fOhm_m2": {"r²SCAN": 0.814, "PBEsol": 0.816, "LAK": 0.822}}, "added_resistance": {"fOhm_m2": {"r²SCAN": 0.029, "PBEsol": 0.03, "LAK": 0.03}, "as_percent_of_the_clean": {"r²SCAN": 3.6, "PBEsol": 3.7, "LAK": 3.7}, "agreement": "Every method has the resistance rise.", "fOhm_m2_on_every_other_k_point": {"r²SCAN": 0.024, "PBEsol": 0.025, "LAK": 0.024}}, "the_boundary": {"about": "In r²SCAN, against the perfect crystal with as many atoms. An atom is disturbed if its dozen or so nearest neighbours lie, as a root mean square, over 0.26 Å from their places on either side. Those counts, the distances and the holes are of the host's atoms alone. A guest's neighbours reach to 1.25 times its shortest bond to another element, allowing for the atoms' sizes.", "guests": [{"height_over_the_boundary's_plane_A": -2.9, "neighbours_A": [["Ru", 1.89], ["Ru", 1.9], ["Ru", 1.91], ["Ru", 1.94]], "Voronoi_volume_A3": 10.1, "Bader_charge_e": -0.99}], "the_guest_in_the_bulk": {"sort": "an added atom", "neighbours_A": [["Ru", 1.88], ["Ru", 1.91], ["Ru", 1.91], ["Ru", 1.91]], "Voronoi_volume_A3": 9.9, "Bader_charge_e": -0.98}, "farthest_that_a_host_atom_moved_A": 0.48, "with_the_guests": {"repeat's_area_A2": 103.6, "excess_volume_A3_per_A2": 0.4, "disturbed_atoms_per_nm2": 41.5, "thickness_of_their_layer_A": 8.3, "change_in_pairs_within_3.24_A_per_nm2": {"Ru–Ru": -19.3}, "shortest_distances_A": {"Ru–Ru": {"here": 2.38, "in_the_bulk": 2.64}}, "roomiest_hole's_distance_to_its_atoms_A": {"here": 2.16, "in_the_bulk": 1.89}}, "clean": {"repeat's_area_A2": 103.6, "excess_volume_A3_per_A2": 0.33, "disturbed_atoms_per_nm2": 38.6, "thickness_of_their_layer_A": 6.7, "change_in_pairs_within_3.24_A_per_nm2": {"Ru–Ru": -19.3}, "shortest_distances_A": {"Ru–Ru": {"here": 2.38, "in_the_bulk": 2.64}}, "roomiest_hole's_distance_to_its_atoms_A": {"here": 2.19, "in_the_bulk": 1.89}}}, "structure": {"repeat_in_the_plane_A": [[9.7382, 0.0, 0.0], [0.3638, 10.6345, 0.0]], "lower_crystal": {"fills_the_heights_below_A": -0.13, "vectors_A": [[9.7382, 0.0, 0.0], [0.3638, 10.6345, 0.0], [1.1266, -2.4437, 0.2608]], "atoms_A": [["Ru", 5.617, 1.09, -0.022], ["Ru", 4.123, 0.629, 2.108]]}, "atoms_between_A": [["Ru", 5.619, 1.086, -0.016], ["Ru", 4.483, 9.548, 0.016], ["Ru", 7.111, 9.281, 0.228], ["Ru", 5.617, 7.111, 0.283], ["Ru", 8.232, 6.835, 0.486], ["Ru", 6.733, 4.655, 0.545], ["Ru", 9.361, 4.391, 0.763], ["Ru", 7.857, 2.217, 0.81], ["Ru", 0.745, 1.947, 1.02], ["Ru", 9.348, 10.404, 1.058], ["Ru", 2.24, 10.138, 1.297], ["Ru", 0.747, 7.959, 1.315], ["Ru", 3.361, 7.713, 1.549], ["Ru", 1.876, 5.519, 1.594], ["Ru", 4.502, 5.24, 1.819], ["Ru", 2.994, 3.081, 1.864], ["Ru", 5.611, 2.812, 2.071], ["Ru", 4.132, 0.631, 2.127], ["Ru", 6.744, 0.373, 2.312], ["Ru", 5.624, 8.848, 2.358], ["Ru", 8.227, 8.548, 2.585], ["Ru", 6.766, 6.363, 2.612], ["Ru", 9.37, 6.108, 2.829], ["Ru", 7.875, 3.926, 2.906], ["Ru", 0.755, 3.662, 3.115], ["Ru", 8.977, 1.491, 3.134], ["Ru", 1.887, 1.226, 3.361], ["Ru", 0.766, 9.677, 3.428], ["Ru", 3.388, 9.419, 3.654], ["Ru", 1.853, 7.238, 3.691], ["Ru", 4.547, 6.983, 3.716], ["Ru", 2.957, 4.792, 3.964], ["Ru", 5.596, 4.509, 4.173], ["Ru", 4.091, 2.34, 4.244], ["Ru", 6.704, 2.07, 4.439], ["Ru", 5.582, 10.564, 4.498], ["Ru", 8.194, 10.292, 4.653], ["Ru", 6.758, 8.112, 4.744], ["Ru", 9.347, 7.823, 4.918], ["Ru", 7.884, 5.639, 4.976], ["Ru", 0.676, 5.344, 5.166], ["Ru", 8.984, 3.234, 5.235], ["Ru", 0.353, 0.778, 5.361], ["Ru", 1.856, 2.949, 5.532], ["O", 4.267, 7.183, 5.621], ["Ru", 1.863, 8.973, 5.791], ["Ru", 2.912, 0.537, 5.869], ["Ru", 2.624, 6.422, 6.155], ["Ru", 4.565, 8.98, 6.163], ["Ru", 5.762, 6.181, 6.263], ["Ru", 4.091, 4.019, 6.353], ["Ru", 6.764, 3.756, 6.507], ["Ru", 7.932, 1.377, 6.671], ["Ru", 5.255, 1.605, 6.677], ["Ru", 9.34, 9.563, 6.86], ["Ru", 6.783, 9.901, 6.939], ["Ru", 7.866, 7.388, 7.084], ["Ru", 9.005, 4.951, 7.361], ["Ru", 0.691, 7.2, 7.361], ["Ru", 1.843, 4.548, 7.641], ["Ru", 0.569, 1.148, 7.795], ["Ru", 2.957, 2.184, 7.879], ["Ru", 4.005, 5.737, 8.261], ["Ru", 4.049, 10.189, 8.311], ["Ru", 6.633, 5.427, 8.443], ["Ru", 1.456, 9.528, 8.591], ["Ru", 5.755, 8.101, 8.647], ["Ru", 5.224, 3.39, 8.662], ["Ru", 6.793, 1.027, 8.868], ["Ru", 8.033, 3.157, 8.922], ["Ru", 8.25, 9.064, 9.038], ["Ru", 0.785, 3.096, 9.297], ["Ru", 3.196, 7.879, 9.372], ["Ru", 0.514, 7.324, 9.775], ["Ru", 4.583, 1.403, 9.968], ["Ru", 7.763, 6.774, 10.052], ["Ru", 2.065, 0.873, 10.081], ["Ru", 9.168, 0.326, 10.323], ["Ru", 5.077, 6.046, 10.418], ["Ru", 2.393, 5.409, 10.42], ["Ru", 9.498, 4.973, 10.68], ["Ru", 6.876, 10.267, 10.812], ["Ru", 4.304, 9.638, 10.916], ["Ru", 6.895, 4.254, 10.963], ["Ru", 1.678, 9.149, 11.151], ["Ru", 4.284, 3.693, 11.249], ["Ru", 8.824, 8.607, 11.531], ["Ru", 1.739, 3.114, 11.547], ["Ru", 8.763, 2.541, 11.656], ["Ru", 6.169, 7.943, 11.724], ["Ru", 3.509, 7.34, 11.961], ["Ru", 6.184, 1.929, 12.01], ["Ru", 0.934, 6.719, 12.246], ["Ru", 3.533, 1.289, 12.274], ["Ru", 0.908, 0.735, 12.503], ["Ru", 8.031, 6.129, 12.514], ["Ru", 8.043, 0.167, 12.79], ["Ru", 5.405, 5.514, 12.839], ["Ru", 2.801, 4.941, 12.994], ["Ru", 5.752, 10.142, 13.094], ["Ru", 0.164, 4.341, 13.228], ["Ru", 3.159, 9.581, 13.306], ["Ru", 7.297, 3.744, 13.513], ["Ru", 0.558, 8.98, 13.614], ["Ru", 4.666, 3.149, 13.788], ["Ru", 7.658, 8.373, 13.849], ["Ru", 2.042, 2.554, 14.088], ["Ru", 5.034, 7.775, 14.107], ["Ru", 9.171, 1.983, 14.326], ["Ru", 2.417, 7.175, 14.356], ["Ru", 6.544, 1.375, 14.567], ["Ru", 9.538, 6.58, 14.595], ["Ru", 3.917, 0.782, 14.864], ["Ru", 6.918, 5.992, 14.886], ["Ru", 1.292, 0.192, 15.092], ["Ru", 4.284, 5.39, 15.171], ["Ru", 8.784, 10.228, 15.371], ["Ru", 1.667, 4.809, 15.387]], "upper_crystal": {"fills_the_heights_above_A": 15.517, "vectors_A": [[-9.7382, 0.0, 0.0], [-0.3638, -10.6345, 0.0], [-2.6212, -0.5951, 0.2604]], "atoms_A": [["Ru", 1.67, 4.806, 15.408], ["Ru", 2.046, 2.564, 14.063]]}}, "run_times": ["relaxations of the guest in the boundary's holes, on the learned potential PET-MAD (234 atoms): 521 s on 32 vCPUs (Intel Xeon).", "r²SCAN relaxation of the boundary with its guest, in our DFT code (234 atoms): 35 s on one H200.", "r²SCAN single points of the grains' perfect crystals, in our DFT code, 2 runs (2 atoms): 8 to 21 s each on one H200.", "r²SCAN relaxation of the clean boundary, in our DFT code (232 atoms): 12 s on one H200.", "relaxations of the guest in the perfect crystal's holes, on the learned potential PET-MAD (145 atoms): 95 s on 16 vCPUs (Intel Xeon).", "r²SCAN relaxation of the guest in the perfect crystal, in our DFT code, 3 runs (144 to 145 atoms): 184 to 344 s each on 16 vCPUs (AMD EPYC).", "r²SCAN single point of the perfect supercell, in our DFT code (144 atoms): 56 s on 16 vCPUs (AMD EPYC).", "r²SCAN single point of the guest in the perfect crystal, in our DFT code (145 atoms): 90 s on one H200.", "r²SCAN single point of the perfect supercell, in our DFT code (144 atoms): 72 s on one H200.", "PBEsol relaxation of the bulk, in our DFT code (2 atoms): 8 s on 16 vCPUs (AMD EPYC).", "PBEsol single point of the guest in the perfect crystal, in our DFT code (145 atoms): 56 s on one H200.", "PBEsol single point of the perfect supercell, in our DFT code (144 atoms): 40 s on one H200.", "RPBE relaxation of the bulk, in our DFT code (2 atoms): 9 s on 16 vCPUs (AMD EPYC).", "RPBE single point of the guest in the perfect crystal, in our DFT code (145 atoms): 57 s on one H200.", "RPBE single point of the perfect supercell, in our DFT code (144 atoms): 44 s on one H200.", "r²SCAN single point of the bicrystal with its guests, in our DFT code (234 atoms): 192 s on one H200.", "PBEsol single point of the bicrystal with its guests, in our DFT code (234 atoms): 93 s on one H200.", "PBEsol single points of the grains' perfect crystals, in our DFT code (2 atoms): 9 s on one H200.", "RPBE single point of the bicrystal with its guests, in our DFT code (234 atoms): 60 s on one H200.", "RPBE single points of the grains' perfect crystals, in our DFT code (2 atoms): 10 s on one H200.", "r²SCAN single point of the bicrystal, in our DFT code (232 atoms): 176 s on one H200.", "PBEsol single point of the bicrystal, in our DFT code (232 atoms): 81 s on one H200.", "RPBE single point of the bicrystal, in our DFT code (232 atoms): 50 s on one H200.", "r²SCAN transmission in our DFT code, 2 runs (349 to 350 atoms): 325 to 334 s each on one H200.", "PBEsol transmission in our DFT code, 2 runs (349 to 350 atoms): 292 to 302 s each on one H200.", "LAK transmission in our DFT code, 2 runs (349 to 350 atoms): 375 to 415 s each on one H200.", "r²SCAN relaxation of the boundary with its guests taken out again, in our DFT code (232 atoms): 21 s on one H200."]}